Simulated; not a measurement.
{"formula": "Sr2Pd4Zn3Sn", "space_group": "P-4m2", "property": "Mössbauer parameters", "of": {"nucleus": "119Sn"}, "method": {"name": "r²SCAN", "program": "dft", "known_error": "In our tests its isomer shifts missed 27 measured ones by 0.12 mm/s on average, and its splittings were typically a quarter off, and too large for tin(II)."}, "notes": ["The parameters are for atoms at rest. Velocities are for the γ ray of 23.87 keV. The splitting has the sign of eQVzz, for the excited level's tabulated quadrupole moment Q of −132 mb (Stone, IAEA, INDC(NDS)-0833, 2021).", "The isomer shift is against CaSnO₃ or SnO₂, from the density at the nucleus by a straight line that is fitted to the measured shifts of 27 sites. How well it ranks similar crystals hasn't been tested.", "Spin–orbit coupling is left out, which can move the gradients at and beside Sn. In our tests it moved some heavy elements' by next to nothing, and Bi's in Bi₂Se₃ by over half."], "structure": {"cell": {"a": 4.381, "c": 10.668}, "sites": [["Sr", "2g", 0, 0.5, 0.237], ["Pd", "1a", 0, 0, 0], ["Pd", "1b", 0.5, 0.5, 0], ["Pd", "2g", 0, 0.5, 0.639], ["Zn", "1c", 0.5, 0.5, 0.5], ["Zn", "2g", 0, 0.5, 0.8774], ["Sn", "1d", 0, 0, 0.5]], "relaxed_in": "r²SCAN", "starting_structure": "a calculated one from the Alexandria database"}, "values": {"sites": {"Sn": {"isomer_shift_mm_per_s": 1.87, "quadrupole_splitting_mm_per_s": 0.61, "Vzz_1e21_V_per_m2": -7.41, "asymmetry": 0, "Vzz_axis": "along c"}}}, "ground_state": {"method": "r²SCAN", "program": "dft", "energy_above_hull_meV_per_atom": 72, "magnetic_order": "none"}, "notes_on_the_results": {"notes": ["By Löwdin's projections, Sn's valence shell holds 1.45 s and 3.03 p electrons, of which the p orbital along the axis of Vzz holds 1.01 electrons, and the two across it 1.01 each on average. These counts move charge from anions to cations, so they compare only between sites with like neighbours, and to about 0.03 electron. In our tests an imbalance of under 0.2 electron followed the gradient poorly. In a few test crystals an s electron was worth about +3.6 mm/s of shift, and a p electron −0.4."]}, "run_times": {"this_property": ["r²SCAN single point with electric field gradients, 2 runs (10 atoms): 18 s (968 k-points) and 29 s (1,960 k-points) on 16 vCPUs (AMD EPYC).", "r²SCAN single point (10 atoms, 432 k-points): 44 s on 4 vCPUs (AMD EPYC).", "Together these used 15 vCPU-minutes."]}}